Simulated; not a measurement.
{"material": "amorphous W₆₈Ta₂₁Si₁₁", "family": "amorphous metals", "design": {"base": "W", "second": "Si", "second_percent": 11, "third": "Ta", "third_percent": 21, "fourth": null, "fourth_percent": 0}, "nominal_atomic_percent": {"Si": 11.0, "Ta": 21.0, "W": 68.0}, "method": "One cell of this glass, which learned potentials quenched from the melt and DFT then relaxed. One cell's values scatter about the glass's. So fast a quench leaves more disorder than a real glass has, and the composition may really crystallise or unmix. VASP then calculated the cells in r²SCAN at one k-point, without spin. A cell counts as relaxed if no force is over 0.15 eV/Å. For the moduli, our DFT code relaxed the atoms of this cell further, to a tolerance of 0.01 eV/Å, in r²SCAN at one k-point, at VASP's volume and with spin treated as in VASP. Atoms moved by up to 0.88 Å, so the moduli are of a slightly different structure from the other values'. Our DFT code then relaxed the atoms again under each of six strains, at ±1%. A cell gives no moduli if an atom then moves by over 0.15 Å. One k-point is coarse for a metal, so a finer mesh could move the moduli either way. The moduli are Voigt's averages, an upper bound. Neighbours are counted within the mean of their solid-angle shells, and their means are over the atoms. The mean bond length averages each kind of bond's median. The formation energy is from the elements' crystals and molecules, whose runs had their own cutoff and k-meshes, with no correction.", "check_against_measurements": {"summary": "Against measurements on amorphous metals, this method's mean error, and its root-mean-square error in a change, were: density 3% high and 9% (31 cases); Young's modulus 9% low and 17% (58 cases, and 2 with no value). Over amorphous materials of all sorts, they were 1% high and 2% for 50 bond lengths, and 1% high and 13% for 53 coordination numbers. No formation energy or thermal conductivity was compared. Magnetisations were compared almost only for alloys rich in Fe, Co and Ni. The spins start parallel, so a dilute alloy can keep a moment here and really be no ferromagnet, as Co₄₅Y₅₅ did, with 0.12 T. Moduli for which DFT relaxed the atoms under strain, as here, weren't compared with measurements. In those that were, a learned potential proposed how the atoms shift, which relaxes them less fully, and so gives stiffer values. So this record's method is probably further below measured moduli, on average, than that comparison shows.", "properties": {"density": {"bar": "missed, with an error in a change of 9%, against a bar of 5.5% and 80% for predicting no change", "least_change_taken_as_resolved": "10%"}, "Young's modulus": {"bar": "unchecked", "least_change_taken_as_resolved": "22%"}}}, "atoms_in_the_cell": {"Si": 11, "Ta": 20, "W": 66}, "density_g_per_cm3": 16.765, "youngs_modulus_gpa": 171.433, "mean_coordination": 12.701, "mean_bond_length_angstrom": 2.869, "formation_energy_ev_per_atom": 0.207, "bulk_modulus_gpa": 249.34, "shear_modulus_gpa": 61.871, "failures": [], "structure_from_the_learned_potential": {"cubic_cell_side_angstrom": 11.671, "positions_angstrom": {"Si": [[2.04, 9.03, 1.299], [5.32, 5.963, 3.183], [7.496, 4.101, 6.772], [10.81, 2.735, 4.627], [10.564, 9.754, 8.95], [11.617, 4.972, 10.694], [3.357, 6.642, 1.606], [1.505, 8.901, 4.976], [9.392, 5.674, 6.424], [6.553, 1.038, 4.19], [9.184, 7.116, 2.731]], "Ta": [[5.71, 9.365, 8.686], [1.283, 11.609, 5.361], [4.135, 7.303, 7.826], [0.584, 2.179, 7.405], [7.699, 2.645, 9.009], [11.028, 8.437, 1.217], [10.752, 5.548, 1.391], [5.604, 11.466, 6.799], [2.117, 11.596, 0.778], [3.848, 5.25, 10.483], [1.734, 3.313, 9.733], [3.96, 0.893, 4.708], [4.735, 2.321, 9.182], [7.162, 11.316, 1.45], [1.059, 6.926, 3.071], [6.698, 8.205, 2.9], [9.015, 4.073, 11.465], [7.307, 5.82, 4.752], [9.399, 10.151, 11.199], [11.625, 5.345, 8.051]], "W": [[0.317, 2.516, 0.377], [7.196, 11.479, 9.718], [2.681, 10.506, 3.274], [10.605, 9.854, 6.35], [4.763, 5.439, 5.799], [1.981, 4.572, 0.879], [9.628, 0.525, 8.463], [4.833, 0.902, 2.03], [7.644, 5.097, 2.144], [9.882, 7.63, 7.726], [5.345, 3.446, 3.944], [2.995, 5.049, 3.621], [4.76, 4.163, 1.464], [7.268, 2.482, 1.997], [7.878, 1.2, 6.595], [2.733, 2.283, 2.518], [3.446, 9.887, 6.269], [8.596, 5.38, 9.053], [2.196, 6.646, 6.081], [10.747, 11.53, 1.25], [9.042, 1.319, 11.42], [4.791, 11.224, 10.957], [9.131, 0.742, 3.315], [0.613, 4.634, 5.564], [8.241, 8.445, 9.536], [7.953, 10.555, 4.703], [0.925, 8.424, 7.784], [1.351, 6.97, 0.118], [9.917, 2.933, 2.154], [2.435, 0.64, 9.872], [11.543, 0.43, 10.257], [6.4, 4.467, 10.981], [6.646, 9.155, 11.545], [5.698, 4.787, 8.313], [10.012, 5.181, 4.062], [7.164, 6.916, 7.324], [3.886, 7.894, 4.157], [10.332, 0.627, 5.747], [1.954, 6.718, 9.305], [4.558, 9.633, 1.507], [8.947, 9.556, 2.294], [0.647, 3.854, 3.014], [0.367, 1.031, 3.078], [3.048, 9.847, 8.93], [10.746, 7.415, 10.261], [10.524, 2.973, 9.514], [5.387, 2.662, 6.497], [6.014, 8.616, 5.757], [11.302, 7.234, 5.498], [0.879, 9.602, 10.7], [8.161, 3.053, 4.469], [9.845, 3.258, 6.944], [3.588, 2.332, 11.609], [8.417, 7.015, 0.201], [5.333, 10.452, 3.961], [11.122, 9.986, 3.799], [5.664, 6.772, 0.781], [0.767, 11.132, 7.899], [2.996, 4.366, 7.624], [8.108, 9.918, 7.335], [3.067, 1.096, 7.326], [3.792, 8.273, 10.952], [6.147, 6.912, 9.903], [8.814, 8.056, 5.116], [2.615, 3.031, 5.307], [6.332, 1.866, 11.407]]}}, "structure_relaxed_by_dft": {"cubic_cell_side_angstrom": 11.674, "positions_angstrom": {"Si": [[2.121, 9.048, 1.225], [5.326, 5.924, 3.154], [7.461, 4.139, 6.768], [10.831, 2.734, 4.641], [10.579, 9.76, 8.956], [11.632, 4.994, 10.692], [3.365, 6.63, 1.565], [1.502, 8.866, 5.041], [9.374, 5.665, 6.382], [6.546, 1.031, 4.177], [9.233, 7.143, 2.753]], "Ta": [[5.73, 9.399, 8.673], [1.278, 11.54, 5.37], [4.161, 7.257, 7.86], [0.576, 2.217, 7.349], [7.696, 2.673, 9.016], [11.075, 8.505, 1.25], [10.81, 5.595, 1.409], [5.606, 11.454, 6.739], [2.06, 11.606, 0.836], [3.895, 5.219, 10.468], [1.698, 3.339, 9.701], [3.918, 0.863, 4.682], [4.764, 2.164, 9.167], [7.128, 11.303, 1.468], [1.081, 6.944, 3.103], [6.728, 8.19, 2.923], [9.107, 4.111, 11.482], [7.294, 5.808, 4.719], [9.429, 10.178, 11.217], [11.553, 5.354, 8.056]], "W": [[0.293, 2.57, 0.354], [7.213, 11.473, 9.817], [2.676, 10.386, 3.273], [10.637, 9.871, 6.342], [4.798, 5.405, 5.823], [1.964, 4.57, 0.856], [9.594, 0.535, 8.464], [4.812, 0.905, 2.03], [7.683, 5.093, 2.112], [9.888, 7.638, 7.704], [5.297, 3.418, 3.925], [3.004, 5.072, 3.616], [4.739, 4.134, 1.427], [7.239, 2.489, 1.949], [7.883, 1.261, 6.562], [2.729, 2.319, 2.541], [3.451, 9.873, 6.274], [8.614, 5.393, 9.029], [2.213, 6.621, 6.174], [10.787, 11.58, 1.254], [8.995, 1.358, 11.447], [4.709, 11.211, 10.917], [9.127, 0.759, 3.3], [0.599, 4.642, 5.58], [8.26, 8.461, 9.55], [8.005, 10.526, 4.694], [0.924, 8.403, 7.813], [1.345, 7.021, 0.087], [9.904, 2.956, 2.167], [2.349, 0.673, 9.867], [11.48, 0.396, 10.251], [6.509, 4.502, 10.992], [6.634, 9.162, 11.537], [5.676, 4.752, 8.362], [10.037, 5.167, 4.04], [7.171, 6.889, 7.316], [3.928, 7.879, 4.177], [10.312, 0.627, 5.753], [1.921, 6.556, 9.32], [4.604, 9.602, 1.506], [8.938, 9.605, 2.332], [0.654, 3.874, 3.009], [0.355, 1.018, 3.127], [3.119, 9.932, 8.934], [10.718, 7.42, 10.323], [10.534, 2.954, 9.517], [5.371, 2.636, 6.476], [6.047, 8.633, 5.766], [11.29, 7.253, 5.487], [0.928, 9.605, 10.658], [8.137, 3.083, 4.462], [9.804, 3.252, 6.944], [3.515, 2.306, 11.617], [8.422, 7.025, 0.199], [5.339, 10.407, 3.954], [11.119, 9.987, 3.816], [5.687, 6.789, 0.772], [0.766, 11.153, 7.914], [3.038, 4.315, 7.636], [8.14, 9.901, 7.338], [3.042, 1.084, 7.314], [3.762, 8.287, 10.925], [6.134, 6.932, 9.915], [8.789, 8.041, 5.147], [2.64, 3.09, 5.295], [6.197, 1.909, 11.411]]}}, "run_times": ["tight r²SCAN relaxation in our DFT code, 6 runs (97 to 103 atoms): 40 to 116 s each on 16 vCPUs (AMD EPYC, Intel Xeon).", "r²SCAN relaxations in our DFT code at a strain of each sign, 31 runs (97 to 103 atoms): 52 to 222 s each on 16 vCPUs (AMD EPYC, Intel Xeon)."]}